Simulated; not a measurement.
{"formula": "C12H14N2O3S3", "space_group": "P-1", "property": "spin–orbit splittings at the band edges", "method": {"name": "r²SCAN with spin–orbit coupling", "program": "dft", "known_error": "In our tests on 11 semiconductors with no atom heavier than tellurium, r²SCAN's split-off energies were typically 5% under the measured ones (in Carrier and Wei, arXiv:cond-mat/0403409), while its gaps are usually too narrow, and its spin splittings have had only one test against measurement (Sakano et al., arXiv:1205.3005)."}, "notes": ["The bands, and so the gap, were made self-consistent with spin–orbit coupling, with no atom moved.", "The crystal has an inversion, which with time reversal keeps every level twofold, so no band's spins are split.", "Coordinates of k are in the reciprocal axes of the conventional cell.", "The remaining notes are on the crystal's structure and ground state.", "In a crystal of molecules, the gap in r²SCAN+rVV10 was typically 35 to 45% narrower than by G₀W₀ in our tests."], "values": {"r²SCAN_gap_without_the_coupling_eV": 2.7, "r²SCAN_gap_with_the_coupling_eV": 2.7, "valence_top_at": "zone-boundary point k = (0.5, −0.5, 0)", "conduction_bottom_at": "zone-boundary point k = (0.5, 0, 0)", "valence_spin_splitting_meV": 0, "valence_spin_splitting_coefficient_α_eV_Å": 0, "conduction_spin_splitting_meV": 0, "conduction_spin_splitting_coefficient_α_eV_Å": 0}, "structure": {"cell": {"a": 7.255, "b": 9.469, "c": 10.527, "alpha": 73.58, "beta": 72.06, "gamma": 89.95}, "sites": [["C", "2i", 0.1472, 0.4406, 0.1351], ["C", "2i", 0.1856, 0.8638, 0.8606], ["C", "2i", 0.2253, 0.0086, 0.6113], ["C", "2i", 0.2311, 0.1447, 0.6563], ["C", "2i", 0.2361, 0.3612, 0.4373], ["C", "2i", 0.237, 0.2944, 0.5737], ["C", "2i", 0.2376, 0.1373, 0.7862], ["C", "2i", 0.2449, -0.0006, 0.8957], ["C", "2i", 0.2482, 0.3985, 0.6452], ["C", "2i", 0.2511, 0.5905, 0.4627], ["C", "2i", 0.2565, 0.8053, 0.2212], ["C", "2i", 0.2886, 0.8781, 0.7069], ["H", "2i", 0.0037, 0.3794, 0.1827], ["H", "2i", 0.0277, 0.8539, 0.8817], ["H", "2i", 0.0778, 0.9824, 0.6113], ["H", "2i", 0.1208, 0.7554, 0.2221], ["H", "2i", 0.1524, 0.5372, 0.1705], ["H", "2i", 0.1524, 0.0018, 0.9988], ["H", "2i", 0.1948, 0.4698, 0.0214], ["H", "2i", 0.2217, 0.7643, 0.9277], ["H", "2i", 0.2645, 0.7762, 0.6826], ["H", "2i", 0.2662, 0.9246, 0.175], ["H", "2i", 0.3189, 0.0299, 0.5033], ["H", "2i", 0.3808, 0.7594, 0.1628], ["H", "2i", 0.3935, 0.993, 0.9013], ["H", "2i", 0.4456, 0.8959, 0.6864], ["O", "2i", 0.2241, 0.2701, 0.3583], ["O", "2i", 0.3051, 0.1904, 0.1529], ["O", "2i", 0.5015, 0.4065, 0.1491], ["N", "2i", 0.2406, 0.5047, 0.3826], ["N", "2i", 0.2555, 0.5443, 0.5935], ["S", "2i", 0.2517, 0.3103, 0.8124], ["S", "2i", 0.2588, 0.7822, 0.3957], ["S", "2i", 0.3168, 0.3254, 0.1872]], "relaxed_in": "r²SCAN+rVV10", "starting_structure": "a measured one from the Crystallography Open Database"}, "ground_state": {"method": "r²SCAN+rVV10", "program": "dft", "energy_above_hull_meV_per_atom": 206, "magnetic_order": "none"}, "notes_on_the_results": {"notes": ["Without the coupling, neither edge is a threefold level that lies clear of the other bands, so no split-off energy is given."]}, "run_times": {"this_property": ["r²SCAN single point, 2 runs (68 atoms): 8 s (16 k-points) and 33 s (60 k-points) on 16 vCPUs.", "r²SCAN single point with band energies, 3 runs (68 atoms, 16 k-points): from 15 s (bands at 66 k-points) to 47 s (bands at 78 k-points) on 16 vCPUs, summing to 89 s.", "r²SCAN+SOC single point with band energies (68 atoms, 16 k-points, with a search for the band edges over many further k-points): 57 s on 16 vCPUs (Intel Xeon).", "Together these used 50 vCPU-minutes."]}}